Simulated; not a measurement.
{"formula": "Ag6SiO4(SeO4)", "space_group": "I4_1/amd", "property": "point defect", "of": {"defect": "interstitial O"}, "method": {"name": "r²SCAN supercell at one k-point, searched from several starting structures in PBEsol, corrected for its size, and set against HSE06's band edges", "program": "VASP 6.6.1, with our DFT code for the band edges and the permittivity, and pydefect 0.10.1 for the correction", "known_error": "This sort of defect wasn't checked systematically, but donors' levels deeper than 0.1 eV were 0.4 eV from measured ones on average, and anion vacancies' 0.6 eV; formation energies were 0.5 eV off for Schottky and Frenkel pairs, nearly all in halides, and a like calculation of neutral oxygen vacancies was 0.8 eV off; those tests had no host whose gap r²SCAN closes."}, "notes": ["Charges from 0 to −2 were calculated, in a supercell of 64 atoms whose images lie 9.9 Å apart. There, at one mean-value k-point, away from Γ, VASP relaxed ten defect structures with PBEsol, and then, with r²SCAN, the best at each charge that the defect held. A relaxation stops, often at its first step in the second functional, once it is predicted to gain under 4 meV more in the first or 8 meV in the second, and that gain is counted. One that runs out of steps may have up to 50 meV left. The size correction (after Kumagai and Oba) uses a static permittivity of 8.2 to 9.0 by axis, from our DFT code's perturbation theory with r²SCAN. That functional gives this crystal next to no gap, so the permittivity is a rough one, from a coarse k-mesh that avoids the points of high symmetry.", "Each charge's spin was chosen at a k-point that splits degenerate levels, and in PBEsol unless another came close there, so a higher one may be the true one. Only its likeliest places were calculated, so a lower one may have been missed. Only the nearest neighbours are listed, so longer bonds may be left out.", "The remaining notes are on the crystal's structure and ground state.", "r²SCAN puts Cu's and Ag's filled d levels too high, so such a compound's gap is typically 0.8 to 1.5 eV too narrow, and can close."], "caution": "Some of these results are doubtful; see the notes after them.", "values": {"host_band_gap_eV": 0.81, "stable_charges": null, "transition_levels": [{"charges": "0/-1", "above_valence_band_eV": null, "below_conduction_band_eV": null}], "formation_energy_with_fermi_level_at_valence_band_top_eV": {"0": null, "-1": null, "-2": 4.07}, "formation_energy_with_fermi_level_in_mid_gap_eV": null, "growth_for_these_energies": {"chemical_potentials_from_elements_at_0_K_eV": {"O": -0.47}, "in_equilibrium_with": ["solid Ag₃O from the Materials Project", "solid SiO₂ from the Materials Project", "solid Ag₂SeO₃ from the Materials Project"]}, "unpaired_electrons": {"-1": 1}}, "structure": {"origin_choice": 2, "cell": {"a": 7.024, "c": 18.122}, "sites": [["Ag", "8e", 0, 0.25, 0.111], ["Ag", "16f", 0.2022, 0, 0], ["Si", "4a", 0, 0.75, 0.125], ["Se", "4b", 0, 0.25, 0.375], ["O", "16h", 0, 0.057, 0.4268], ["O", "16h", 0, 0.0577, 0.8231]], "relaxed_in": "r²SCAN", "starting_structure": "a guess, made by putting other elements into another crystal's structure, and relaxing or resizing it with learned potentials"}, "ground_state": {"method": "r²SCAN", "program": "our DFT code", "energy_above_hull_meV_per_atom": 0, "magnetic_order": "none"}, "notes_on_the_results": {"notes": ["Aligned by the mean electrostatic potential, HSE06's valence-band top lies 0.68 eV below r²SCAN's, and its conduction-band bottom 0.12 eV above r²SCAN's, whose gap is 0.01 eV with the supercell's settings. Since its bands meet or nearly do, r²SCAN's edges needn't be the same states as HSE06's, so whatever rests on them is rough. Unless it is said below, a deep level stays put while those edges move, so its depth changes by that edge's shift.", "The level (0/−1) isn't given: a further hole may well be held like the one before it, but this method can't show how deeply. It isn't known whether the defect can turn positive. It isn't clear whether one of its orbitals shifts with a band edge from r²SCAN to HSE06, which leaves its formation energy unsettled.", "At a charge of −1, with one unpaired electron and 33% of the atoms' spin on one O and one Ag, it has 1 Se at 1.89 Å and 3 Ag at 2.11 to 2.30 Å.", "By these energies the crystal can't form from O₂ at 1000 K and 1 bar (−1.10 eV for O), so the growth that needs the least of that gas is taken, whether or not it is the best.", "These further numbers aren't settled. A state at a charge of 0 isn't counted, since some of the charge is in a band. If it is counted, then by r²SCAN's own states, at 0, −1 and −2, (0/−1) lies 0.13 eV above the valence-band top. A carrier in a wide orbital is counted from its band edge there, and moves with it from r²SCAN to HSE06. The energy of so spread a hole depends on the cell. At its one k-point, the perfect crystal's highest filled level lies 0.16 eV below the valence-band top.", "These numbers aren't settled, and are only for information. The charges that came out stable are 0 and −1. With the Fermi level at the valence-band top, the formation energy came out at 2.49 eV or less at a charge of 0 and 2.74 eV at −1. A bound isn't a run's energy, but that of the next charge with a weakly bound carrier added. In mid-gap the formation energy came out at 2.34 eV."]}, "run_times": {"this_property": ["Our DFT code, r²SCAN single point (32 atoms, 32 k-points): 19 s on 4 vCPUs (AMD EPYC).", "Our DFT code, HSE06 single point, 2 runs (32 atoms, 32 k-points): 2.8 to 3.0 min each on 16 vCPUs (AMD EPYC).", "Our DFT code, HSE06 single point with band energies (32 atoms, 32 k-points, bands at 3 k-points): 2.7 min on 32 vCPUs (AMD EPYC).", "Our DFT code, r²SCAN single point with band energies (32 atoms, 75 k-points, bands at 4 k-points): 11 s on 16 vCPUs (AMD EPYC).", "Our DFT code, r²SCAN DFPT permittivity and Born charges with their ground state (32 atoms, 3×3×3 k-mesh): 12 min on 16 vCPUs (AMD EPYC).", "Our DFT code, r²SCAN DFPT Γ-point phonons with their ground state (32 atoms, 3×3×3 k-mesh): 43 min on 16 vCPUs (AMD EPYC).", "pydefect, finite-size charge corrections, 6 runs: 2 to 3 s each on 4 vCPUs (AMD EPYC), summing to 14 s.", "Its runs, timed or not, include those on the perfect crystal, and any on an element, but not those behind its hull of competing phases."]}}